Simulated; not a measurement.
{"material": "amorphous Pr₂Si₂O₇ on GaN", "family": "amorphous insulators on GaN and silicon carbide", "design": {"channel": "GaN", "host": "Si", "guest": "Pr", "share": 0.5, "nitrogen": 0}, "what": "one periodic stack of amorphous Pr₂Si₂O₇ and GaN(0001), with two interfaces", "formula": "Ga120Pr20H18N120O79Si20", "method": "Quenched from the melt with the learned potential PET-MAD, and partly relaxed in r²SCAN (our DFT code) with the channel's inner planes held. The barriers use this stack's line-up, HSE06 edges for the channel, and dielectric-dependent PBE0 edges for the vibrating glass. The channel is two mirrored halves, whose backs are capped with hydrogen and face each other across a gap.", "check_against_measurements": {"summary": "Barriers for holes were compared with 18 photoemission values from three groups, mostly of simple oxides on GaN. A change of insulator within one group's values was 0.63 eV off, against 1.03 eV for predicting no change, but among the metal oxides alone it was hardly better than predicting no change. Barriers for electrons failed the same check (1.6 eV off, no better than no change), and oxynitrides, the interface's own dipole and the other properties are unchecked.", "properties": {"barrier for holes": {"bar": "missed, with an error in a change of 0.63 eV, where 0.5 was allowed and predicting no change gives 1.03", "least_change_taken_as_resolved": "0.65 eV"}}, "failed": {"barrier for electrons": "an error in a change of 1.63 eV, against a bar of 0.50 and 1.60 for predicting no change"}}, "known_limit": "Against 12 measured cases on GaN and SiC, ten of this method's conduction edges were within about 0.8 eV, as often high as low. MgO's was about 3 eV too low, and that of an oxide of Al and Ti 1.5 eV too high. So a change in the barrier for electrons between insulators was no better than predicting none. Where our DFT code holds a lanthanide's 4f shell in the core, it uses pslibrary's PAW files with an added f projector. That projector was set by agreement with VASP, so a repeat in VASP isn't wholly independent.", "caveats": ["The learned potential treated Pr as La. DFT has Pr with its 4f shell in the core, so the edges leave out any 4f levels.", "By our own rule, a cell is partly crystallised if its cations' strongest Bragg peak is over half a perfect crystal's. Glassy ones have 0.15 to 0.4 of it, and some lie between.", "The hybrid's gaps of these glasses can miss those of real films by about 2 eV either way. Silica's is 9.9 eV against a measured 8.9 (Afanas'ev and Stesmans, 2000), and MgO's barriers on GaN are 2.3 eV for holes and 0.1 for electrons, against a measured 1.2 and 2.8 (Supardan and colleagues, 2019)."], "against_photoemission": "This very pair wasn't compared. In the check's SiO₂ on GaN, the barrier for holes is within 0.1 eV of the median of 2 series of measurements (whose values span 1.2 eV). This design may miss by another amount.", "quench_ps": 13.8, "partly_crystallised": false, "strongest_bragg_peak_of_the_cations": 0.25, "barriers_ev": {"electrons": 2.512, "holes": 1.098}, "r2scan_gap_at_one_k_point_ev": 2.125, "largest_force_left_ev_angstrom": 0.13, "structure_from_learned_potential": {"lattice_angstrom": [[9.567, 5.524, 0.0], [-9.567, 5.524, 0.0], [0.0, 0.0, 47.23]], "sites_fractional": [["Ga", 0.0018, 0.5016, 0.5913], ["Ga", 0.1676, 0.8331, 0.5934], ["Ga", 0.0026, 0.0, 0.594], ["Ga", 0.1722, 0.3342, 0.5964], ["Ga", 0.3296, 0.6656, 0.5966], ["Ga", 0.3397, 0.1679, 0.5942], ["Ga", 0.504, 0.5003, 0.5939], ["Ga", 0.6658, 0.8281, 0.598], ["Ga", 0.5046, 0.9971, 0.5981], ["Ga", 0.6668, 0.3315, 0.5879], ["Ga", 0.8336, 0.6661, 0.5916], ["Ga", 0.8359, 0.1713, 0.5897], ["N", 0.1668, 0.6683, 0.5798], ["N", 0.3381, 0.9997, 0.5822], ["N", 0.1706, 0.1662, 0.5817], ["N", 0.3369, 0.5016, 0.582], ["N", 0.501, 0.83, 0.5825], ["N", 0.5, 0.3335, 0.579], ["N", 0.6671, 0.6673, 0.5805], ["N", 0.8335, 0.9987, 0.5822], ["N", 0.6626, 0.1614, 0.5789], ["N", 0.8336, 0.5003, 0.5785], ["N", 0.0021, 0.8349, 0.5795], ["N", 0.0081, 0.336, 0.5796], ["Ga", 0.1677, 0.6675, 0.5388], ["Ga", 0.3349, 0.0001, 0.5399], ["Ga", 0.1672, 0.167, 0.5396], ["Ga", 0.3336, 0.5007, 0.54], ["Ga", 0.5002, 0.8328, 0.5407], ["Ga", 0.4988, 0.3336, 0.538], ["Ga", 0.6661, 0.6673, 0.5392], ["Ga", 0.8326, 0.9979, 0.5396], ["Ga", 0.6646, 0.164, 0.538], ["Ga", 0.8341, 0.501, 0.5376], ["Ga", 0.001, 0.834, 0.5386], ["Ga", 0.0023, 0.3341, 0.5385], ["N", 0.0, 0.5, 0.5255], ["N", 0.1667, 0.8333, 0.5255], ["N", 0.0, 0.0, 0.5255], ["N", 0.1667, 0.3333, 0.5255], ["N", 0.3333, 0.6667, 0.5255], ["N", 0.3333, 0.1667, 0.5255], ["N", 0.5, 0.5, 0.5255], ["N", 0.6667, 0.8333, 0.5255], ["N", 0.5, 0.0, 0.5255], ["N", 0.6667, 0.3333, 0.5255], ["N", 0.8333, 0.6667, 0.5255], ["N", 0.8333, 0.1667, 0.5255], ["Ga", 0.0, 0.5, 0.4841], ["Ga", 0.1667, 0.8333, 0.4841], ["Ga", 0.0, 0.0, 0.4841], ["Ga", 0.1667, 0.3333, 0.4841], ["Ga", 0.3333, 0.6667, 0.4841], ["Ga", 0.3333, 0.1667, 0.4841], ["Ga", 0.5, 0.5, 0.4841], ["Ga", 0.6667, 0.8333, 0.4841], ["Ga", 0.5, 0.0, 0.4841], ["Ga", 0.6667, 0.3333, 0.4841], ["Ga", 0.8333, 0.6667, 0.4841], ["Ga", 0.8333, 0.1667, 0.4841], ["N", 0.1667, 0.6667, 0.4705], ["N", 0.3333, 1.0, 0.4705], ["N", 0.1667, 0.1667, 0.4705], ["N", 0.3333, 0.5, 0.4705], ["N", 0.5, 0.8333, 0.4705], ["N", 0.5, 0.3333, 0.4705], ["N", 0.6667, 0.6667, 0.4705], ["N", 0.8333, 1.0, 0.4705], ["N", 0.6667, 0.1667, 0.4705], ["N", 0.8333, 0.5, 0.4705], ["N", 0.0, 0.8333, 0.4705], ["N", 1.0, 0.3333, 0.4705], ["Ga", 0.1667, 0.6667, 0.4291], ["Ga", 0.3333, 1.0, 0.4291], ["Ga", 0.1667, 0.1667, 0.4291], ["Ga", 0.3333, 0.5, 0.4291], ["Ga", 0.5, 0.8333, 0.4291], ["Ga", 0.5, 0.3333, 0.4291], ["Ga", 0.6667, 0.6667, 0.4291], ["Ga", 0.8333, 1.0, 0.4291], ["Ga", 0.6667, 0.1667, 0.4291], ["Ga", 0.8333, 0.5, 0.4291], ["Ga", 0.0, 0.8333, 0.4291], ["Ga", 1.0, 0.3333, 0.4291], ["N", 0.0, 0.5, 0.4155], ["N", 0.1667, 0.8333, 0.4155], ["N", 0.0, 0.0, 0.4155], ["N", 0.1667, 0.3333, 0.4155], ["N", 0.3333, 0.6667, 0.4155], ["N", 0.3333, 0.1667, 0.4155], ["N", 0.5, 0.5, 0.4155], ["N", 0.6667, 0.8333, 0.4155], ["N", 0.5, 0.0, 0.4155], ["N", 0.6667, 0.3333, 0.4155], ["N", 0.8333, 0.6667, 0.4155], ["N", 0.8333, 0.1667, 0.4155], ["Ga", 0.0, 0.5, 0.3741], ["Ga", 0.1667, 0.8333, 0.3741], ["Ga", 0.0, 0.0, 0.3741], ["Ga", 0.1667, 0.3333, 0.3741], ["Ga", 0.3333, 0.6667, 0.3741], ["Ga", 0.3333, 0.1667, 0.3741], ["Ga", 0.5, 0.5, 0.3741], ["Ga", 0.6667, 0.8333, 0.3741], ["Ga", 0.5, 0.0, 0.3741], ["Ga", 0.6667, 0.3333, 0.3741], ["Ga", 0.8333, 0.6667, 0.3741], ["Ga", 0.8333, 0.1667, 0.3741], ["N", 0.1667, 0.6667, 0.3606], ["N", 0.3333, 1.0, 0.3606], ["N", 0.1667, 0.1667, 0.3606], ["N", 0.3333, 0.5, 0.3606], ["N", 0.5, 0.8333, 0.3606], ["N", 0.5, 0.3333, 0.3606], ["N", 0.6667, 0.6667, 0.3606], ["N", 0.8333, 1.0, 0.3606], ["N", 0.6667, 0.1667, 0.3606], ["N", 0.8333, 0.5, 0.3606], ["N", 0.0, 0.8333, 0.3606], ["N", 1.0, 0.3333, 0.3606], ["H", 0.3333, 1.0, 0.339], ["H", 0.1667, 0.1667, 0.339], ["H", 0.3333, 0.5, 0.339], ["H", 0.5, 0.8333, 0.339], ["H", 0.6667, 0.6667, 0.339], ["H", 0.6667, 0.1667, 0.339], ["H", 0.8333, 0.5, 0.339], ["H", 0.0, 0.8333, 0.339], ["H", 1.0, 0.3333, 0.339], ["Ga", 0.0047, 0.4975, 0.9987], ["Ga", 0.1677, 0.8308, 0.0074], ["Ga", 0.9973, 0.9964, 0.9996], ["Ga", 0.1675, 0.3311, 0.0004], ["Ga", 0.3355, 0.6698, 0.9978], ["Ga", 0.3355, 0.1694, 0.999], ["Ga", 0.5023, 0.5009, 1.0], ["Ga", 0.6685, 0.8314, 0.9993], ["Ga", 0.5073, 0.0035, 0.0016], ["Ga", 0.6723, 0.3348, 0.0003], ["Ga", 0.8323, 0.6628, 0.0012], ["Ga", 0.8357, 0.1653, 0.0002], ["N", 0.1686, 0.665, 0.0143], ["N", 0.3355, 0.0013, 0.0125], ["N", 0.166, 0.1622, 0.0132], ["N", 0.3341, 0.5013, 0.0125], ["N", 0.5026, 0.8341, 0.0131], ["N", 0.5028, 0.3328, 0.0129], ["N", 0.6683, 0.6663, 0.0149], ["N", 0.8335, 0.9982, 0.0134], ["N", 0.6708, 0.1686, 0.0151], ["N", 0.8391, 0.4999, 0.0135], ["N", 0.0005, 0.8313, 0.0137], ["N", 0.002, 0.3311, 0.0134], ["Ga", 0.1669, 0.6642, 0.0557], ["Ga", 0.3354, 0.0022, 0.0556], ["Ga", 0.1664, 0.1661, 0.0547], ["Ga", 0.3337, 0.5005, 0.0544], ["Ga", 0.5005, 0.8327, 0.0546], ["Ga", 0.501, 0.3339, 0.0546], ["Ga", 0.6664, 0.6668, 0.0554], ["Ga", 0.8327, 0.9997, 0.0548], ["Ga", 0.668, 0.1676, 0.0556], ["Ga", 0.8344, 0.4997, 0.0548], ["Ga", 0.9983, 0.8331, 0.0558], ["Ga", 0.0, 0.3328, 0.0548], ["N", 0.0, 0.5, 0.0685], ["N", 0.1667, 0.8333, 0.0685], ["N", 0.0, 0.0, 0.0685], ["N", 0.1667, 0.3333, 0.0685], ["N", 0.3333, 0.6667, 0.0685], ["N", 0.3333, 0.1667, 0.0685], ["N", 0.5, 0.5, 0.0685], ["N", 0.6667, 0.8333, 0.0685], ["N", 0.5, 0.0, 0.0685], ["N", 0.6667, 0.3333, 0.0685], ["N", 0.8333, 0.6667, 0.0685], ["N", 0.8333, 0.1667, 0.0685], ["Ga", 0.0, 0.5, 0.11], ["Ga", 0.1667, 0.8333, 0.11], ["Ga", 0.0, 0.0, 0.11], ["Ga", 0.1667, 0.3333, 0.11], ["Ga", 0.3333, 0.6667, 0.11], ["Ga", 0.3333, 0.1667, 0.11], ["Ga", 0.5, 0.5, 0.11], ["Ga", 0.6667, 0.8333, 0.11], ["Ga", 0.5, 0.0, 0.11], ["Ga", 0.6667, 0.3333, 0.11], ["Ga", 0.8333, 0.6667, 0.11], ["Ga", 0.8333, 0.1667, 0.11], ["N", 0.1667, 0.6667, 0.1235], ["N", 0.3333, 1.0, 0.1235], ["N", 0.1667, 0.1667, 0.1235], ["N", 0.3333, 0.5, 0.1235], ["N", 0.5, 0.8333, 0.1235], ["N", 0.5, 0.3333, 0.1235], ["N", 0.6667, 0.6667, 0.1235], ["N", 0.8333, 1.0, 0.1235], ["N", 0.6667, 0.1667, 0.1235], ["N", 0.8333, 0.5, 0.1235], ["N", 0.0, 0.8333, 0.1235], ["N", 1.0, 0.3333, 0.1235], ["Ga", 0.1667, 0.6667, 0.165], ["Ga", 0.3333, 1.0, 0.165], ["Ga", 0.1667, 0.1667, 0.165], ["Ga", 0.3333, 0.5, 0.165], ["Ga", 0.5, 0.8333, 0.165], ["Ga", 0.5, 0.3333, 0.165], ["Ga", 0.6667, 0.6667, 0.165], ["Ga", 0.8333, 1.0, 0.165], ["Ga", 0.6667, 0.1667, 0.165], ["Ga", 0.8333, 0.5, 0.165], ["Ga", 0.0, 0.8333, 0.165], ["Ga", 1.0, 0.3333, 0.165], ["N", 0.0, 0.5, 0.1785], ["N", 0.1667, 0.8333, 0.1785], ["N", 0.0, 0.0, 0.1785], ["N", 0.1667, 0.3333, 0.1785], ["N", 0.3333, 0.6667, 0.1785], ["N", 0.3333, 0.1667, 0.1785], ["N", 0.5, 0.5, 0.1785], ["N", 0.6667, 0.8333, 0.1785], ["N", 0.5, 0.0, 0.1785], ["N", 0.6667, 0.3333, 0.1785], ["N", 0.8333, 0.6667, 0.1785], ["N", 0.8333, 0.1667, 0.1785], ["Ga", 0.0, 0.5, 0.22], ["Ga", 0.1667, 0.8333, 0.22], ["Ga", 0.0, 0.0, 0.22], ["Ga", 0.1667, 0.3333, 0.22], ["Ga", 0.3333, 0.6667, 0.22], ["Ga", 0.3333, 0.1667, 0.22], ["Ga", 0.5, 0.5, 0.22], ["Ga", 0.6667, 0.8333, 0.22], ["Ga", 0.5, 0.0, 0.22], ["Ga", 0.6667, 0.3333, 0.22], ["Ga", 0.8333, 0.6667, 0.22], ["Ga", 0.8333, 0.1667, 0.22], ["N", 0.1667, 0.6667, 0.2335], ["N", 0.3333, 1.0, 0.2335], ["N", 0.1667, 0.1667, 0.2335], ["N", 0.3333, 0.5, 0.2335], ["N", 0.5, 0.8333, 0.2335], ["N", 0.5, 0.3333, 0.2335], ["N", 0.6667, 0.6667, 0.2335], ["N", 0.8333, 1.0, 0.2335], ["N", 0.6667, 0.1667, 0.2335], ["N", 0.8333, 0.5, 0.2335], ["N", 0.0, 0.8333, 0.2335], ["N", 1.0, 0.3333, 0.2335], ["H", 0.3333, 1.0, 0.2551], ["H", 0.1667, 0.1667, 0.2551], ["H", 0.3333, 0.5, 0.2551], ["H", 0.5, 0.8333, 0.2551], ["H", 0.6667, 0.6667, 0.2551], ["H", 0.6667, 0.1667, 0.2551], ["H", 0.8333, 0.5, 0.2551], ["H", 0.0, 0.8333, 0.2551], ["H", 1.0, 0.3333, 0.2551], ["O", 0.702, 0.2346, 0.8602], ["Pr", 0.4129, 0.8726, 0.9263], ["O", 0.2811, 0.9787, 0.6983], ["O", 0.6736, 0.3351, 0.6298], ["O", 0.1808, 0.3274, 0.6349], ["O", 0.8538, 0.1713, 0.809], ["O", 0.8361, 0.6228, 0.8753], ["O", 0.8153, 0.9187, 0.8514], ["O", 0.685, 0.4271, 0.9112], ["O", 0.3636, 0.7902, 0.7763], ["O", 0.1222, 0.0725, 0.7166], ["O", 0.7279, 0.5795, 0.8072], ["Si", 0.6973, 0.5568, 0.8939], ["Pr", 0.9274, 0.5473, 0.9267], ["Si", 0.2422, 0.2419, 0.9425], ["O", 0.0573, 0.1449, 0.8648], ["O", 0.8831, 0.9464, 0.9055], ["O", 0.8064, 0.6496, 0.9624], ["Pr", 0.5969, 0.7619, 0.8792], ["Pr", 0.1311, 0.4678, 0.6656], ["O", 0.3333, 0.3519, 0.9179], ["Pr", 0.6693, 0.6514, 0.6733], ["O", 0.5811, 0.7368, 0.7735], ["Si", 0.9952, 0.8239, 0.6426], ["O", 0.6988, 0.3218, 0.9617], ["O", 0.1735, 0.3153, 0.9613], ["Pr", 0.4617, 0.2479, 0.9016], ["Si", 0.9781, 0.6927, 0.6995], ["Pr", 0.7651, 0.9448, 0.8019], ["O", 0.5239, 0.5581, 0.7155], ["Si", 0.6992, 0.9466, 0.7251], ["O", 0.6747, 0.3566, 0.7632], ["Pr", 0.2058, 0.0821, 0.8424], ["O", 0.0581, 0.937, 0.8034], ["O", 0.0376, 0.8422, 0.9201], ["O", 0.2435, 0.389, 0.7037], ["O", 0.3375, 0.6034, 0.7417], ["O", 0.5648, 0.9897, 0.8071], ["O", 0.145, 0.3315, 0.7685], ["Si", 0.3717, 0.5447, 0.7116], ["O", 0.0829, 0.7319, 0.7849], ["O", 0.0083, 0.9759, 0.6342], ["O", 0.3061, 0.9604, 0.8056], ["O", 0.4329, 0.2338, 0.8532], ["Pr", 0.3359, 0.8361, 0.6669], ["O", 0.2679, 0.5273, 0.8034], ["O", 0.3887, 0.2033, 0.6333], ["O", 0.6794, 0.818, 0.6369], ["O", 0.9993, 0.1812, 0.6798], ["O", 0.8076, 0.9882, 0.7514], ["Pr", 0.714, 0.2571, 0.8083], ["Pr", 0.0078, 0.2016, 0.7302], ["O", 0.527, 0.5214, 0.9614], ["Pr", 0.9424, 0.6742, 0.8304], ["O", 0.822, 0.206, 0.6275], ["O", 0.8382, 0.1313, 0.8831], ["Pr", 0.0835, 0.5256, 0.7718], ["Si", 0.6694, 0.6594, 0.9515], ["O", 0.3297, 0.1839, 0.9599], ["O", 0.1434, 0.8364, 0.6333], ["O", 0.5576, 0.3544, 0.678], ["Si", 0.1744, 0.9624, 0.7234], ["Si", 0.6863, 0.1228, 0.8837], ["O", 0.9596, 0.4777, 0.6296], ["Pr", 0.5113, 0.4439, 0.8299], ["O", 0.6946, 0.6694, 0.9168], ["Si", 0.4, 0.8826, 0.8057], ["O", 0.657, 0.1629, 0.9164], ["Pr", 0.6508, 0.5553, 0.7594], ["Pr", 0.7753, 0.0339, 0.6624], ["O", 0.4959, 0.6586, 0.8347], ["Pr", 0.1965, 0.175, 0.6703], ["Si", 0.9054, 0.0319, 0.8759], ["O", 0.3716, 0.6437, 0.6861], ["O", 0.173, 0.7237, 0.9073], ["Si", 0.1607, 0.9005, 0.7853], ["O", 0.8178, 0.577, 0.7077], ["O", 0.2548, 0.2921, 0.8178], ["O", 0.8361, 0.3305, 0.674], ["O", 0.9453, 0.466, 0.8166], ["O", 0.5412, 0.481, 0.6323], ["O", 0.7328, 0.0945, 0.7104], ["Si", 0.5332, 0.3379, 0.645], ["O", 0.1297, 0.1136, 0.9227], ["O", 0.5575, 0.5133, 0.8762], ["Si", 0.9983, 0.9612, 0.9294], ["O", 0.9602, 0.7994, 0.6763], ["O", 0.1058, 0.853, 0.8644], ["O", 0.2413, 0.5232, 0.8589], ["O", 0.9649, 0.9558, 0.962], ["O", 0.2763, 0.6533, 0.6335], ["O", 0.4231, 0.6916, 0.9074], ["Si", 0.1555, 0.8532, 0.8966], ["Si", 0.4596, 0.7469, 0.7572], ["O", 0.9472, 0.3805, 0.7371], ["O", 0.2278, 0.9864, 0.7564], ["O", 0.0463, 0.7983, 0.7262], ["O", 0.0841, 0.6474, 0.6865], ["O", 0.3266, 0.6971, 0.9604], ["O", 0.5345, 0.0448, 0.9629], ["O", 0.7245, 0.8604, 0.6998], ["O", 0.3297, 0.7632, 0.8302], ["O", 0.665, 0.7983, 0.9609], ["O", 0.4287, 0.4342, 0.7793], ["Pr", 0.2229, 0.5084, 0.9247], ["O", 0.513, 0.9846, 0.6368], ["Si", 0.3332, 0.6174, 0.8334], ["Si", 0.6844, 0.1759, 0.9511], ["Si", 0.2718, 0.3854, 0.7903], ["O", 0.0342, 0.5046, 0.9609], ["O", 0.3047, 0.9968, 0.9013], ["O", 0.5334, 0.8678, 0.7331], ["Si", 0.8212, 0.3411, 0.6412], ["Pr", 0.0093, 0.3485, 0.8552], ["O", 0.0104, 0.4287, 0.8988], ["Pr", 0.7285, 0.3198, 0.7175], ["O", 0.8112, 0.1554, 0.9613], ["O", 0.5667, 0.9615, 0.8814], ["O", 0.8558, 0.689, 0.6303]]}, "structure_after_r2scan": {"lattice_angstrom": [[9.567, 5.524, 0.0], [-9.567, 5.524, 0.0], [0.0, 0.0, 47.23]], "sites_fractional": [["Ga", 0.9995, 0.5023, 0.5917], ["Ga", 0.1643, 0.8327, 0.5938], ["Ga", 0.001, 0.0017, 0.5941], ["Ga", 0.1694, 0.3352, 0.5968], ["Ga", 0.3258, 0.6654, 0.5973], ["Ga", 0.3368, 0.1688, 0.5949], ["Ga", 0.5018, 0.5016, 0.5945], ["Ga", 0.6644, 0.8297, 0.5985], ["Ga", 0.5015, 0.9968, 0.5991], ["Ga", 0.6636, 0.3317, 0.5883], ["Ga", 0.8311, 0.6663, 0.5914], ["Ga", 0.8333, 0.1723, 0.5901], ["N", 0.1638, 0.6688, 0.5798], ["N", 0.3354, 0.0002, 0.5828], ["N", 0.169, 0.1676, 0.5818], ["N", 0.3349, 0.5023, 0.5822], ["N", 0.4985, 0.8305, 0.583], ["N", 0.4975, 0.3345, 0.5794], ["N", 0.6647, 0.6681, 0.5806], ["N", 0.8321, 0.0003, 0.5822], ["N", 0.6594, 0.1617, 0.5792], ["N", 0.8309, 0.5001, 0.5785], ["N", 0.0001, 0.8358, 0.5795], ["N", 0.0055, 0.3369, 0.5797], ["Ga", 0.1674, 0.6676, 0.5389], ["Ga", 0.3348, 0.0002, 0.5403], ["Ga", 0.1672, 0.1673, 0.5399], ["Ga", 0.3333, 0.5009, 0.5404], ["Ga", 0.4998, 0.8329, 0.5411], ["Ga", 0.4984, 0.3338, 0.5383], ["Ga", 0.6656, 0.6674, 0.5394], ["Ga", 0.8324, 0.9982, 0.5398], ["Ga", 0.6641, 0.164, 0.5383], ["Ga", 0.834, 0.5009, 0.5378], ["Ga", 0.0009, 0.8341, 0.5387], ["Ga", 0.0023, 0.3344, 0.5388], ["N", 0.0, 0.5, 0.5255], ["N", 0.1667, 0.8333, 0.5255], ["N", 0.0, 0.0, 0.5255], ["N", 0.1667, 0.3333, 0.5255], ["N", 0.3333, 0.6667, 0.5255], ["N", 0.3333, 0.1667, 0.5255], ["N", 0.5, 0.5, 0.5255], ["N", 0.6667, 0.8333, 0.5255], ["N", 0.5, 0.0, 0.5255], ["N", 0.6667, 0.3333, 0.5255], ["N", 0.8333, 0.6667, 0.5255], ["N", 0.8333, 0.1667, 0.5255], ["Ga", 0.0, 0.5, 0.4841], ["Ga", 0.1667, 0.8333, 0.4841], ["Ga", 0.0, 0.0, 0.4841], ["Ga", 0.1667, 0.3333, 0.4841], ["Ga", 0.3333, 0.6667, 0.4841], ["Ga", 0.3333, 0.1667, 0.4841], ["Ga", 0.5, 0.5, 0.4841], ["Ga", 0.6667, 0.8333, 0.4841], ["Ga", 0.5, 0.0, 0.4841], ["Ga", 0.6667, 0.3333, 0.4841], ["Ga", 0.8333, 0.6667, 0.4841], ["Ga", 0.8333, 0.1667, 0.4841], ["N", 0.1667, 0.6667, 0.4705], ["N", 0.3333, 1.0, 0.4705], ["N", 0.1667, 0.1667, 0.4705], ["N", 0.3333, 0.5, 0.4705], ["N", 0.5, 0.8333, 0.4705], ["N", 0.5, 0.3333, 0.4705], ["N", 0.6667, 0.6667, 0.4705], ["N", 0.8333, 1.0, 0.4705], ["N", 0.6667, 0.1667, 0.4705], ["N", 0.8333, 0.5, 0.4705], ["N", 0.0, 0.8333, 0.4705], ["N", 1.0, 0.3333, 0.4705], ["Ga", 0.1667, 0.6667, 0.4291], ["Ga", 0.3333, 1.0, 0.4291], ["Ga", 0.1667, 0.1667, 0.4291], ["Ga", 0.3333, 0.5, 0.4291], ["Ga", 0.5, 0.8333, 0.4291], ["Ga", 0.5, 0.3333, 0.4291], ["Ga", 0.6667, 0.6667, 0.4291], ["Ga", 0.8333, 1.0, 0.4291], ["Ga", 0.6667, 0.1667, 0.4291], ["Ga", 0.8333, 0.5, 0.4291], ["Ga", 0.0, 0.8333, 0.4291], ["Ga", 1.0, 0.3333, 0.4291], ["N", 0.0, 0.5, 0.4155], ["N", 0.1667, 0.8333, 0.4155], ["N", 0.0, 0.0, 0.4155], ["N", 0.1667, 0.3333, 0.4155], ["N", 0.3333, 0.6667, 0.4155], ["N", 0.3333, 0.1667, 0.4155], ["N", 0.5, 0.5, 0.4155], ["N", 0.6667, 0.8333, 0.4155], ["N", 0.5, 0.0, 0.4155], ["N", 0.6667, 0.3333, 0.4155], ["N", 0.8333, 0.6667, 0.4155], ["N", 0.8333, 0.1667, 0.4155], ["Ga", 0.0, 0.5, 0.3741], ["Ga", 0.1667, 0.8333, 0.3741], ["Ga", 0.0, 0.0, 0.3741], ["Ga", 0.1667, 0.3333, 0.3741], ["Ga", 0.3333, 0.6667, 0.3741], ["Ga", 0.3333, 0.1667, 0.3741], ["Ga", 0.5, 0.5, 0.3741], ["Ga", 0.6667, 0.8333, 0.3741], ["Ga", 0.5, 0.0, 0.3741], ["Ga", 0.6667, 0.3333, 0.3741], ["Ga", 0.8333, 0.6667, 0.3741], ["Ga", 0.8333, 0.1667, 0.3741], ["N", 0.1667, 0.6667, 0.3606], ["N", 0.3333, 1.0, 0.3606], ["N", 0.1667, 0.1667, 0.3606], ["N", 0.3333, 0.5, 0.3606], ["N", 0.5, 0.8333, 0.3606], ["N", 0.5, 0.3333, 0.3606], ["N", 0.6667, 0.6667, 0.3606], ["N", 0.8333, 1.0, 0.3606], ["N", 0.6667, 0.1667, 0.3606], ["N", 0.8333, 0.5, 0.3606], ["N", 0.0, 0.8333, 0.3606], ["N", 1.0, 0.3333, 0.3606], ["H", 0.3333, 1.0, 0.339], ["H", 0.1667, 0.1667, 0.339], ["H", 0.3333, 0.5, 0.339], ["H", 0.5, 0.8333, 0.339], ["H", 0.6667, 0.6667, 0.339], ["H", 0.6667, 0.1667, 0.339], ["H", 0.8333, 0.5, 0.339], ["H", 0.0, 0.8333, 0.339], ["H", 1.0, 0.3333, 0.339], ["Ga", 0.0038, 0.498, 0.9979], ["Ga", 0.1676, 0.8307, 0.007], ["Ga", 0.9962, 0.9968, 0.9987], ["Ga", 0.1692, 0.3321, 0.9993], ["Ga", 0.3345, 0.6709, 0.9971], ["Ga", 0.3335, 0.1684, 0.9986], ["Ga", 0.5016, 0.5009, 0.0], ["Ga", 0.6677, 0.8307, 0.9989], ["Ga", 0.5055, 0.0018, 0.0015], ["Ga", 0.6691, 0.3336, 0.0003], ["Ga", 0.8315, 0.6624, 0.0006], ["Ga", 0.8337, 0.1652, 0.9995], ["N", 0.1675, 0.6647, 0.0143], ["N", 0.335, 0.0015, 0.0128], ["N", 0.1645, 0.1625, 0.0129], ["N", 0.3339, 0.5024, 0.0124], ["N", 0.5022, 0.8333, 0.013], ["N", 0.5002, 0.3321, 0.0131], ["N", 0.6684, 0.6664, 0.0148], ["N", 0.8325, 0.9983, 0.013], ["N", 0.6694, 0.1679, 0.015], ["N", 0.8376, 0.4993, 0.0132], ["N", 0.9998, 0.8318, 0.0132], ["N", 0.0023, 0.3311, 0.0126], ["Ga", 0.1668, 0.6641, 0.0554], ["Ga", 0.3354, 0.0023, 0.0554], ["Ga", 0.166, 0.1663, 0.0543], ["Ga", 0.3335, 0.5007, 0.054], ["Ga", 0.5004, 0.8325, 0.0543], ["Ga", 0.5005, 0.3337, 0.0545], ["Ga", 0.6665, 0.6668, 0.0551], ["Ga", 0.8325, 0.9998, 0.0543], ["Ga", 0.6679, 0.1674, 0.0554], ["Ga", 0.8342, 0.4997, 0.0545], ["Ga", 0.998, 0.8332, 0.0553], ["Ga", 0.0002, 0.3328, 0.0542], ["N", 0.0, 0.5, 0.0685], ["N", 0.1667, 0.8333, 0.0685], ["N", 0.0, 0.0, 0.0685], ["N", 0.1667, 0.3333, 0.0685], ["N", 0.3333, 0.6667, 0.0685], ["N", 0.3333, 0.1667, 0.0685], ["N", 0.5, 0.5, 0.0685], ["N", 0.6667, 0.8333, 0.0685], ["N", 0.5, 0.0, 0.0685], ["N", 0.6667, 0.3333, 0.0685], ["N", 0.8333, 0.6667, 0.0685], ["N", 0.8333, 0.1667, 0.0685], ["Ga", 0.0, 0.5, 0.11], ["Ga", 0.1667, 0.8333, 0.11], ["Ga", 0.0, 0.0, 0.11], ["Ga", 0.1667, 0.3333, 0.11], ["Ga", 0.3333, 0.6667, 0.11], ["Ga", 0.3333, 0.1667, 0.11], ["Ga", 0.5, 0.5, 0.11], ["Ga", 0.6667, 0.8333, 0.11], ["Ga", 0.5, 0.0, 0.11], ["Ga", 0.6667, 0.3333, 0.11], ["Ga", 0.8333, 0.6667, 0.11], ["Ga", 0.8333, 0.1667, 0.11], ["N", 0.1667, 0.6667, 0.1235], ["N", 0.3333, 1.0, 0.1235], ["N", 0.1667, 0.1667, 0.1235], ["N", 0.3333, 0.5, 0.1235], ["N", 0.5, 0.8333, 0.1235], ["N", 0.5, 0.3333, 0.1235], ["N", 0.6667, 0.6667, 0.1235], ["N", 0.8333, 1.0, 0.1235], ["N", 0.6667, 0.1667, 0.1235], ["N", 0.8333, 0.5, 0.1235], ["N", 0.0, 0.8333, 0.1235], ["N", 1.0, 0.3333, 0.1235], ["Ga", 0.1667, 0.6667, 0.165], ["Ga", 0.3333, 1.0, 0.165], ["Ga", 0.1667, 0.1667, 0.165], ["Ga", 0.3333, 0.5, 0.165], ["Ga", 0.5, 0.8333, 0.165], ["Ga", 0.5, 0.3333, 0.165], ["Ga", 0.6667, 0.6667, 0.165], ["Ga", 0.8333, 1.0, 0.165], ["Ga", 0.6667, 0.1667, 0.165], ["Ga", 0.8333, 0.5, 0.165], ["Ga", 0.0, 0.8333, 0.165], ["Ga", 1.0, 0.3333, 0.165], ["N", 0.0, 0.5, 0.1785], ["N", 0.1667, 0.8333, 0.1785], ["N", 0.0, 0.0, 0.1785], ["N", 0.1667, 0.3333, 0.1785], ["N", 0.3333, 0.6667, 0.1785], ["N", 0.3333, 0.1667, 0.1785], ["N", 0.5, 0.5, 0.1785], ["N", 0.6667, 0.8333, 0.1785], ["N", 0.5, 0.0, 0.1785], ["N", 0.6667, 0.3333, 0.1785], ["N", 0.8333, 0.6667, 0.1785], ["N", 0.8333, 0.1667, 0.1785], ["Ga", 0.0, 0.5, 0.22], ["Ga", 0.1667, 0.8333, 0.22], ["Ga", 0.0, 0.0, 0.22], ["Ga", 0.1667, 0.3333, 0.22], ["Ga", 0.3333, 0.6667, 0.22], ["Ga", 0.3333, 0.1667, 0.22], ["Ga", 0.5, 0.5, 0.22], ["Ga", 0.6667, 0.8333, 0.22], ["Ga", 0.5, 0.0, 0.22], ["Ga", 0.6667, 0.3333, 0.22], ["Ga", 0.8333, 0.6667, 0.22], ["Ga", 0.8333, 0.1667, 0.22], ["N", 0.1667, 0.6667, 0.2335], ["N", 0.3333, 1.0, 0.2335], ["N", 0.1667, 0.1667, 0.2335], ["N", 0.3333, 0.5, 0.2335], ["N", 0.5, 0.8333, 0.2335], ["N", 0.5, 0.3333, 0.2335], ["N", 0.6667, 0.6667, 0.2335], ["N", 0.8333, 1.0, 0.2335], ["N", 0.6667, 0.1667, 0.2335], ["N", 0.8333, 0.5, 0.2335], ["N", 0.0, 0.8333, 0.2335], ["N", 1.0, 0.3333, 0.2335], ["H", 0.3333, 1.0, 0.2551], ["H", 0.1667, 0.1667, 0.2551], ["H", 0.3333, 0.5, 0.2551], ["H", 0.5, 0.8333, 0.2551], ["H", 0.6667, 0.6667, 0.2551], ["H", 0.6667, 0.1667, 0.2551], ["H", 0.8333, 0.5, 0.2551], ["H", 0.0, 0.8333, 0.2551], ["H", 1.0, 0.3333, 0.2551], ["O", 0.6733, 0.2252, 0.8628], ["Pr", 0.4039, 0.8715, 0.9242], ["O", 0.2546, 0.9798, 0.6959], ["O", 0.665, 0.3369, 0.6299], ["O", 0.172, 0.3294, 0.6351], ["O", 0.8308, 0.1838, 0.8107], ["O", 0.8455, 0.6366, 0.876], ["O", 0.7965, 0.9193, 0.8505], ["O", 0.6931, 0.4299, 0.9098], ["O", 0.3472, 0.7942, 0.776], ["O", 0.1022, 0.0756, 0.7165], ["O", 0.7092, 0.5915, 0.8066], ["Si", 0.7015, 0.558, 0.8927], ["Pr", 0.934, 0.5643, 0.9248], ["Si", 0.2521, 0.245, 0.9408], ["O", 0.045, 0.1446, 0.862], ["O", 0.8767, 0.9497, 0.904], ["O", 0.8069, 0.6504, 0.9617], ["Pr", 0.59, 0.7523, 0.8796], ["Pr", 0.1146, 0.4642, 0.6662], ["O", 0.3486, 0.3471, 0.9159], ["Pr", 0.6639, 0.6595, 0.6735], ["O", 0.5637, 0.7413, 0.7742], ["Si", 0.9878, 0.8244, 0.6426], ["O", 0.6818, 0.3135, 0.962], ["O", 0.194, 0.3295, 0.9603], ["Pr", 0.4758, 0.253, 0.8936], ["Si", 0.9621, 0.6942, 0.6993], ["Pr", 0.7373, 0.9535, 0.8022], ["O", 0.5086, 0.5655, 0.7135], ["Si", 0.6797, 0.9498, 0.7252], ["O", 0.662, 0.3642, 0.7639], ["Pr", 0.196, 0.0898, 0.8376], ["O", 0.0391, 0.9351, 0.8015], ["O", 0.0417, 0.8595, 0.9193], ["O", 0.2276, 0.3891, 0.7032], ["O", 0.3218, 0.601, 0.7422], ["O", 0.5417, 0.9944, 0.8081], ["O", 0.1214, 0.3329, 0.7677], ["Si", 0.3532, 0.5469, 0.7114], ["O", 0.0631, 0.7289, 0.7834], ["O", 0.011, 0.9799, 0.6341], ["O", 0.2833, 0.9596, 0.8043], ["O", 0.4349, 0.2397, 0.8448], ["Pr", 0.3146, 0.8318, 0.6671], ["O", 0.2537, 0.5347, 0.8019], ["O", 0.3799, 0.2073, 0.6342], ["O", 0.6784, 0.8259, 0.6373], ["O", 0.9809, 0.1857, 0.6789], ["O", 0.7884, 0.9973, 0.7516], ["Pr", 0.6785, 0.2588, 0.8111], ["Pr", 0.9866, 0.2039, 0.7289], ["O", 0.5278, 0.5181, 0.9617], ["Pr", 0.9256, 0.6872, 0.829], ["O", 0.8137, 0.2082, 0.6275], ["O", 0.8318, 0.1362, 0.8826], ["Pr", 0.0473, 0.5116, 0.7742], ["Si", 0.6672, 0.656, 0.9509], ["O", 0.3188, 0.1711, 0.9599], ["O", 0.1348, 0.8319, 0.6337], ["O", 0.5517, 0.3536, 0.6788], ["Si", 0.1542, 0.9647, 0.7222], ["Si", 0.6756, 0.1156, 0.8847], ["O", 0.9526, 0.4787, 0.6297], ["Pr", 0.4898, 0.4565, 0.827], ["O", 0.6864, 0.6636, 0.916], ["Si", 0.3778, 0.8831, 0.8053], ["O", 0.6412, 0.1552, 0.9167], ["Pr", 0.6321, 0.5583, 0.7583], ["Pr", 0.7511, 0.0383, 0.6631], ["O", 0.4745, 0.6627, 0.8363], ["Pr", 0.1792, 0.1746, 0.6703], ["Si", 0.895, 0.0333, 0.8742], ["O", 0.3415, 0.6452, 0.6871], ["O", 0.1691, 0.7373, 0.9053], ["Si", 0.1408, 0.8974, 0.7832], ["O", 0.8004, 0.5802, 0.7075], ["O", 0.2387, 0.2998, 0.8157], ["O", 0.8253, 0.3328, 0.674], ["O", 0.9192, 0.4714, 0.8189], ["O", 0.5356, 0.485, 0.6335], ["O", 0.7087, 0.0964, 0.7102], ["Si", 0.5257, 0.3404, 0.6459], ["O", 0.1207, 0.1282, 0.9221], ["O", 0.5665, 0.5114, 0.8732], ["Si", 0.9946, 0.973, 0.9284], ["O", 0.9445, 0.8006, 0.6759], ["O", 0.1007, 0.8716, 0.8628], ["O", 0.2164, 0.5171, 0.857], ["O", 0.9586, 0.9613, 0.9611], ["O", 0.2658, 0.6517, 0.6335], ["O", 0.4097, 0.6847, 0.9067], ["Si", 0.1548, 0.8699, 0.8945], ["Si", 0.4404, 0.7465, 0.7573], ["O", 0.9308, 0.3849, 0.7356], ["O", 0.2136, 0.9869, 0.7548], ["O", 0.0268, 0.8011, 0.7258], ["O", 0.0671, 0.6488, 0.6861], ["O", 0.3204, 0.6995, 0.96], ["O", 0.5269, 0.033, 0.9627], ["O", 0.7095, 0.8663, 0.7], ["O", 0.3069, 0.7647, 0.83], ["O", 0.6621, 0.7941, 0.9607], ["O", 0.4091, 0.437, 0.7766], ["Pr", 0.2121, 0.5045, 0.9252], ["O", 0.5076, 0.9855, 0.6379], ["Si", 0.3117, 0.6197, 0.8329], ["Si", 0.6725, 0.1709, 0.9512], ["Si", 0.2536, 0.3915, 0.7881], ["O", 0.0318, 0.5089, 0.9602], ["O", 0.3084, 0.0095, 0.8991], ["O", 0.5137, 0.8664, 0.7329], ["Si", 0.8129, 0.3433, 0.6412], ["Pr", 0.986, 0.3493, 0.8547], ["O", 0.0032, 0.4325, 0.8996], ["Pr", 0.7142, 0.3242, 0.7174], ["O", 0.8044, 0.1571, 0.9609], ["O", 0.5638, 0.9522, 0.8827], ["O", 0.8492, 0.6905, 0.63]]}, "definitions": "The barrier for holes is the channel's valence edge less the insulator's, and that for electrons is the insulator's conduction edge less the channel's. By our own rule, the glass's valence edge passes over one filled level for every 20 anions, which in oxides usually puts it 0.2 to 0.7 eV under the highest, and with nitrogen can put it further. Its conduction edge passes over up to as many empty levels that are spread over fewer than ten atoms.", "run_times": ["r²SCAN and HSE06 on the channel's crystal in our DFT code (4 atoms): 11 s on 16 vCPUs (Intel Xeon).", "melt, quench and vibrations of the glass with PET-MAD, 6 runs (99 atoms): 2,233 to 3,428 s each on 4 vCPUs (AMD EPYC).", "r²SCAN relaxation of the glass in our DFT code, 6 runs (99 atoms): 174 to 683 s each on 16 vCPUs (AMD EPYC, Intel Xeon).", "levels of the glass in our DFT code, once with HSE06 and twice with dielectric-dependent PBE0, 6 runs (99 atoms): 172 to 386 s each on 16 vCPUs (AMD EPYC, Intel Xeon).", "melt and quench of the insulator on the channel with PET-MAD, 10 runs (287 atoms): 838 to 1,955 s each on 16 vCPUs (AMD EPYC, Intel Xeon).", "r²SCAN relaxation of the stack in our DFT code, 10 runs (377 atoms): 480 to 1,326 s each on 16 vCPUs (AMD EPYC, Intel Xeon)."]}